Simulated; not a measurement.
{"formula": "MgWO4", "space_group": "P2/c", "property": "the gap in a hybrid whose exact exchange follows the crystal's screening at every distance", "method": {"name": "a range-separated dielectric-dependent hybrid, starting from the crystal as relaxed in r²SCAN", "program": "dft", "run_in": "DD-RSH-CAM with spin–orbit coupling", "in_general": "DD-RSH-CAM (Chen et al., 2018, Phys. Rev. Materials 2, 073803) has full exact exchange at short range, and at long range a share 1/ε∞, by r²SCAN. Elements beyond Ni bring spin–orbit coupling, except beside some lanthanides. Zero-point motion is omitted. On 37 semiconductors without O or Cu, at measured cells, its mean error was 0.16 eV, and plain HSE06's 0.22. Many oxides' gaps are 0.5 to 1 eV too wide. The DFT code gives the permittivity, the screening and the levels. Our own scripts fit the range, and find the band edges, taking levels between the k-mesh's points from a like hybrid of shorter range.", "caveats": ["Where a band edge is made of d levels whose shell isn't full, DD-RSH-CAM's gap can be far too wide: by 1 to 3 eV in the monoxides from MnO to NiO (Liu et al., 2020, J. Phys.: Condens. Matter 32, 015502). In our tests it is 0.7 eV too wide in TiO₂, whose shell is empty, and in LiCoO₂, whose cobalt has no moment, it is 6.5 eV where HSE06 gives 4.2."]}, "notes": ["The DFT code calculated the crystal as relaxed in r²SCAN, with no atom moved, and made its orbitals self-consistent in the dielectric-dependent hybrid DD-RSH-CAM. Here its share of exact exchange falls from 100% at short range to 24.4% at long range, and the rest is PBE's. The share is half way down when two electrons are 0.33 Å apart.", "Where a band edge is made of d levels whose shell isn't full, DD-RSH-CAM's gap can be far too wide: by 1 to 3 eV in the monoxides from MnO to NiO (Liu et al., 2020, J. Phys.: Condens. Matter 32, 015502). In our tests it is 0.7 eV too wide in TiO₂, whose shell is empty, and in LiCoO₂, whose cobalt has no moment, it is 6.5 eV where HSE06 gives 4.2."], "values": {"band_gap_by_DD-RSH-CAM_in_eV": 6.16, "excess_of_the_least_direct_gap_over_the_band_gap_by_DD-RSH-CAM_in_eV": 0.09, "electronic_permittivity_by_r²SCAN": 4.1, "inverse_range_of_the_screening_in_Å⁻¹": 1.44}, "structure": {"cell": {"a": 4.685, "b": 5.687, "c": 4.923, "beta": 90.5}, "sites": [["Mg", "2e", 0, 0.1712, 0.25], ["W", "2f", 0.5, 0.6827, 0.25], ["O", "4g", 0.243, 0.1229, 0.5995], ["O", "4g", 0.284, 0.3925, 0.0634]], "relaxed_in": "r²SCAN", "starting_structure": "a measured one from the Crystallography Open Database"}, "notes_on_the_results": {"notes": ["The share at long range is the inverse of the electronic permittivity, which by perturbation theory in r²SCAN is 4.10, the mean of the principal values 3.73, 3.98 and 4.60.", "The inverse range, μ = 1.44 Å⁻¹, is fitted to the screening, as calculated at 550 wavevectors in the random-phase approximation on r²SCAN's bands.", "Band gap in DD-RSH-CAM, with spin–orbit coupling: 6.16 eV, indirect, from a point near k = (0.31, 0, −0.3) to the zone-boundary point k = (0, 0.5, 0). The least direct gap is 6.24 eV, at the zone-boundary point k = (0, 0.5, 0). Without the coupling the band gap is the same. Here k is in the reciprocal axes of the conventional cell."]}, "run_times": {"this_calculation": ["r²SCAN DFPT permittivity and Born charges with their ground state (12 atoms, 72 k-points, 288-point k-mesh for the field's response in a reduced basis): 76 s on 16 vCPUs (Intel Xeon).", "RPA@r²SCAN dielectric matrix at one q-point with its ground state (12 atoms, 4 k-points, 1,177 empty bands, 150 eV screening cutoff): 42 s on 16 vCPUs (Intel Xeon).", "DD-RSH-CAM single point (12 atoms, 48 k-points): 60 s on 16 vCPUs (Intel Xeon).", "DD-RSH-CAM's screened stand-in single point with band energies (12 atoms, 48 k-points, bands at 7 k-points): 30 s on 16 vCPUs (AMD EPYC).", "r²SCAN+SOC single point with band energies (12 atoms, 48 k-points, with a search for the band edges over many further k-points): 86 s on 16 vCPUs (Intel Xeon).", "DD-RSH-CAM+SOC single point (12 atoms, 48 k-points): 1.9 min on 16 vCPUs (Intel Xeon).", "DD-RSH-CAM's screened stand-in+SOC single point with band energies (12 atoms, 48 k-points, bands at 2 k-points): 2.2 min on 16 vCPUs (Intel Xeon).", "Together these used 2.4 vCPU-hours."]}}